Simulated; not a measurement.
{"formula": "K2Sn(NH2)6", "space_group": "R-3", "property": "infrared spectrum", "method": {"name": "r²SCAN, from the harmonic vibrations at Γ and the Born charges", "program": "dft", "known_error": "In our tests of r²SCAN on 200 measured infrared and Raman lines of 41 crystals, half of the frequencies were within 1.6% and nine in ten within 7%, soft ones worst, but no intensity was compared with a measurement."}, "notes": ["By symmetry, the optical modes are 10Ag + 10Eg, seen in Raman spectra alone; and 10Au + 10Eu, seen in infrared spectra alone.", "Only a few kinds of bond are examined in naming a mode's motion, so it may also stretch others.", "The lines are at their harmonic, transverse frequencies. Stability away from Γ wasn't calculated. Intensities are areas, averaged over directions and for a mole of the formula as it's written. A relative one has the largest as 100, and is null where symmetry forbids the line. Brackets give the direction of the field that is absorbed. Only the main shares of the kinetic energy are given.", "Harmonic stretches of bonds to H lie several per cent above the real ones.", "The values leave out spin–orbit coupling.", "The remaining notes are on the crystal's structure and ground state.", "The gap in r²SCAN is typically 20 to 30% too narrow, by our tests."], "caution": "Some of these results are doubtful; see the notes after them.", "structure": {"cell": {"a": 6.317, "c": 20.026}, "sites": [["K", "6c", 0, 0, 0.178], ["Sn", "3a", 0, 0, 0], ["N", "18f", 0.003, 0.2795, 0.0657], ["H", "18f", 0.0421, 0.7636, 0.2957], ["H", "18f", 0.0692, 0.5534, 0.2584]], "relaxed_in": "r²SCAN", "starting_structure": "a calculated one from the Materials Project"}, "values": {"infrared_active_lines": 20, "strongest_line_cm-1": 712, "its_intensity_km_per_mol": 588, "total_intensity_km_per_mol": 3568, "highest_polar_longitudinal_frequency_cm-1": 3505, "lines": [{"frequency_cm-1": 99, "symmetry": "Eu (⊥ c)", "relative_intensity": 10, "raman_active": false, "kinetic_energy": "K 67%, Sn 25%"}, {"frequency_cm-1": 102, "symmetry": "Ag", "relative_intensity": null, "raman_active": true, "kinetic_energy": "N 56%, K 29%", "motion": "shifts NH₂ groups"}, {"frequency_cm-1": 118, "symmetry": "Eg", "relative_intensity": null, "raman_active": true, "kinetic_energy": "K 84%"}, {"frequency_cm-1": 144, "symmetry": "Eg", "relative_intensity": null, "raman_active": true, "kinetic_energy": "N 67%, H 21%", "motion": "shifts NH₂ groups"}, {"frequency_cm-1": 149, "symmetry": "Ag", "relative_intensity": null, "raman_active": true, "kinetic_energy": "K 68%, N 28%"}, {"frequency_cm-1": 150, "symmetry": "Au (∥ c)", "relative_intensity": 17, "raman_active": false, "kinetic_energy": "K 45%, N 32%, Sn 15%"}, {"frequency_cm-1": 184, "symmetry": "Eu (⊥ c)", "relative_intensity": 3, "raman_active": false, "kinetic_energy": "N 62%, H 30%", "motion": "shifts NH₂ groups"}, {"frequency_cm-1": 200, "symmetry": "Au (∥ c)", "relative_intensity": 2, "raman_active": false, "kinetic_energy": "N 51%, K 20%, H 17%", "motion": "shifts NH₂ groups"}, {"frequency_cm-1": 240, "symmetry": "Eu (⊥ c)", "relative_intensity": 43, "raman_active": false, "kinetic_energy": "N 65%, H 20%", "motion": "shifts NH₂ groups"}, {"frequency_cm-1": 245, "symmetry": "Au (∥ c)", "relative_intensity": 17, "raman_active": false, "kinetic_energy": "N 51%, H 27%, Sn 15%", "motion": "shifts NH₂ groups"}, {"frequency_cm-1": 254, "symmetry": "Eg", "relative_intensity": null, "raman_active": true, "kinetic_energy": "N 70%, H 26%", "motion": "shifts NH₂ groups"}, {"frequency_cm-1": 279, "symmetry": "Ag", "relative_intensity": null, "raman_active": true, "kinetic_energy": "N 65%, H 33%", "motion": "shifts NH₂ groups"}, {"frequency_cm-1": 314, "symmetry": "Eu (⊥ c)", "relative_intensity": 76, "raman_active": false, "kinetic_energy": "H 76%, N 22%", "motion": "turns NH₂ groups"}, {"frequency_cm-1": 356, "symmetry": "Eg", "relative_intensity": null, "raman_active": true, "kinetic_energy": "H 59%, N 41%", "motion": "turns NH₂ groups"}, {"frequency_cm-1": 357, "symmetry": "Au (∥ c)", "relative_intensity": 79, "raman_active": false, "kinetic_energy": "H 70%, N 23%", "motion": "turns NH₂ groups"}, {"frequency_cm-1": 374, "symmetry": "Eg", "relative_intensity": null, "raman_active": true, "kinetic_energy": "N 68%, H 31%", "motion": "shifts NH₂ groups"}, {"frequency_cm-1": 420, "symmetry": "Ag", "relative_intensity": null, "raman_active": true, "kinetic_energy": "H 74%, N 25%", "motion": "turns NH₂ groups"}, {"frequency_cm-1": 424, "symmetry": "Eu (⊥ c)", "relative_intensity": 98, "raman_active": false, "kinetic_energy": "N 80%", "motion": "shifts NH₂ groups"}, {"frequency_cm-1": 433, "symmetry": "Au (∥ c)", "relative_intensity": 17, "raman_active": false, "kinetic_energy": "N 78%", "motion": "shifts NH₂ groups"}, {"frequency_cm-1": 467, "symmetry": "Ag", "relative_intensity": null, "raman_active": true, "kinetic_energy": "N 93%", "motion": "shifts NH₂ groups"}, {"frequency_cm-1": 661, "symmetry": "Eg", "relative_intensity": null, "raman_active": true, "kinetic_energy": "H 89%", "motion": "turns NH₂ groups"}, {"frequency_cm-1": 684, "symmetry": "Eu (⊥ c)", "relative_intensity": 62, "raman_active": false, "kinetic_energy": "H 92%", "motion": "turns NH₂ groups"}, {"frequency_cm-1": 712, "symmetry": "Au (∥ c)", "relative_intensity": 100, "raman_active": false, "kinetic_energy": "H 86%", "motion": "turns NH₂ groups"}, {"frequency_cm-1": 724, "symmetry": "Ag", "relative_intensity": null, "raman_active": true, "kinetic_energy": "H 94%", "motion": "turns NH₂ groups"}, {"frequency_cm-1": 772, "symmetry": "Ag", "relative_intensity": null, "raman_active": true, "kinetic_energy": "H 93%", "motion": "turns NH₂ groups"}, {"frequency_cm-1": 789, "symmetry": "Eg", "relative_intensity": null, "raman_active": true, "kinetic_energy": "H 90%", "motion": "turns NH₂ groups"}, {"frequency_cm-1": 796, "symmetry": "Eu (⊥ c)", "relative_intensity": 6, "raman_active": false, "kinetic_energy": "H 88%", "motion": "turns NH₂ groups"}, {"frequency_cm-1": 838, "symmetry": "Au (∥ c)", "relative_intensity": 12, "raman_active": false, "kinetic_energy": "H 96%", "motion": "turns NH₂ groups"}, {"frequency_cm-1": 1535, "symmetry": "Ag", "relative_intensity": null, "raman_active": true, "kinetic_energy": "H 93%", "motion": "bends NH₂ groups"}, {"frequency_cm-1": 1540, "symmetry": "Eu (⊥ c)", "relative_intensity": 57, "raman_active": false, "kinetic_energy": "H 92%", "motion": "bends NH₂ groups"}, {"frequency_cm-1": 1544, "symmetry": "Eg", "relative_intensity": null, "raman_active": true, "kinetic_energy": "H 92%", "motion": "bends NH₂ groups"}, {"frequency_cm-1": 1567, "symmetry": "Au (∥ c)", "relative_intensity": 3, "raman_active": false, "kinetic_energy": "H 92%", "motion": "bends NH₂ groups"}, {"frequency_cm-1": 3414, "symmetry": "Ag", "relative_intensity": null, "raman_active": true, "kinetic_energy": "H 96%", "motion": "stretches N–H symmetrically"}, {"frequency_cm-1": 3415, "symmetry": "Eg", "relative_intensity": null, "raman_active": true, "kinetic_energy": "H 96%", "motion": "stretches N–H symmetrically"}, {"frequency_cm-1": 3415, "symmetry": "Au (∥ c)", "relative_intensity": 0, "raman_active": false, "kinetic_energy": "H 96%", "motion": "stretches N–H symmetrically"}, {"frequency_cm-1": 3417, "symmetry": "Eu (⊥ c)", "relative_intensity": 5, "raman_active": false, "kinetic_energy": "H 96%", "motion": "stretches N–H symmetrically"}, {"frequency_cm-1": 3503, "symmetry": "Eu (⊥ c)", "relative_intensity": 0, "raman_active": false, "kinetic_energy": "H 92%", "motion": "stretches N–H antisymmetrically"}, {"frequency_cm-1": 3505, "symmetry": "Au (∥ c)", "relative_intensity": 0, "raman_active": false, "kinetic_energy": "H 92%", "motion": "stretches N–H antisymmetrically"}, {"frequency_cm-1": 3505, "symmetry": "Ag", "relative_intensity": null, "raman_active": true, "kinetic_energy": "H 92%", "motion": "stretches N–H antisymmetrically"}, {"frequency_cm-1": 3506, "symmetry": "Eg", "relative_intensity": null, "raman_active": true, "kinetic_energy": "H 92%", "motion": "stretches N–H antisymmetrically"}]}, "ground_state": {"method": "r²SCAN", "program": "dft", "energy_above_hull_meV_per_atom": 0, "magnetic_order": "none"}, "notes_on_the_results": {"notes": ["The second strongest line, at 424 cm⁻¹, is 98% as strong as the strongest, so a small error could make them change places.", "The Born charges, as means over directions and each element's atoms, are 1.13 for K, 3.44 for Sn, −1.17 for N and 0.11 for H. A line's dipole needn't follow from the mean Born charges, since their principal values run from −1.66 to −0.88 for N."]}, "run_times": {"this_property": ["r²SCAN DFPT Γ-point phonons, permittivity and Born charges with their ground state (21 atoms, 81 k-points, further k-points of its own for the field's response): 32 s on 16 vCPUs (AMD EPYC)."]}}